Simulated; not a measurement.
{"property": "formation energy and charge levels of a defect in a 2D semiconductor or insulator", "host": "monolayer WSSe (Janus 2H)", "formula": "WSSe", "defect": "an adatom of Ti on the Se face", "symbol": "Ti_ad", "series": ["Adatoms on the Se face, in monolayer WSSe, with what is put in changing", "Monolayers with Ti as an adatom, with the host changing"], "method": "Plane-wave PAW DFT in our DFT code, on a free-standing monolayer that repeats only in its plane, with no symmetry and no vibrations. r²SCAN+rVV10 made 111 rough relaxations in a cell of 48 sites at one k-point, from different sites, remade bonds, random moves and net spins, and from the lowest neutral shapes among 120 relaxations in the learned potential PET-MAD and in another. r²SCAN+rVV10 relaxed the lowest few at each charge in the main cell of 108 sites at Γ, and HSE06, which has no dispersion here, relaxed the lowest few of those, and each charge's shape at the next. r²SCAN+rVV10 also tried HSE06's lowest. rev-vdW-DF2 relaxed only r²SCAN+rVV10's lowest, or failing that HSE06's. Each of these three functionals has its own lattice, which is held. Forces were brought under 0.025 eV/Å. The charges from −2 to +2 were tried. The screened hybrid is a single point on HSE06's structure. It is r²SCAN with a share of exact exchange that follows the sheet's calculated screening, from 7% at short range to 100% at long range. Spin–orbit coupling is only in the values that name it, which are single points with any moment along the normal. Each listed charge's lowest state in the main cell was tested by our DFT code's search for lower electronic states. A charged cell is corrected to a lone defect by our own form of the dielectric-slab correction (after Komsa and others, Phys. Rev. X 4, 031044), with r²SCAN+rVV10's static polarisabilities and the far atoms' potentials.", "lab_check_and_known_error": "This kind missed its lab check for levels, sites and ionisation energies, and passed it for the type of doping. The levels were measured by tunnelling in Mo and W dichalcogenides on substrates, while these sheets are free, and are themselves uncertain by 0.1 to 0.35 eV. With spin–orbit shifts added, HSE06's one-electron levels missed 21 measured depths by 0.30 eV on average (14% of the gap, against a mark of 10%), mostly by being shallower, and ordered 87% of clearly different pairs rightly. Its charge transition levels missed 12 by 0.29 eV (15%), the screened hybrid's by 0.27 (14%), and both ordered only 55% rightly. HSE06 had the measured type of doping in 24 of 26 cases, and the site, shape or spin in 10 of 14, some of them measured on thicker crystals, and two hosts' ionisation energies missed by 3% on average. Before doubtful measurements were set aside those were 25 of 29, 10 of 15 and, for three hosts, 6%. No formation energy was checked against a measurement. In r²SCAN+rVV10, and mostly in Mo and W dichalcogenides, a cell about twice as large moved formation energies and levels by 0.02 eV on average (under 1% of the mean energy or gap), though a shallow carrier's can move by 0.2. In that functional VASP repeated 49 formation energies to 0.02 eV on average (0.7% of their mean size), and 99 levels to under 0.01 eV (0.3% of the gap). In 59 cases from across this kind, a search with three times the starts found an HSE06 state that was over 0.1 eV lower (4% of a typical gap) at 10 of 195 charges, by up to 0.85 eV, though at none in a Mo or W dichalcogenide.", "definitions": "A defect counts as named while its guests stay near their sites and no other atom leaves its own by most of a bond. Other defects of the same atoms, such as swaps, weren't searched in full. Charge transition levels are thermodynamic, between the lowest shapes and spins found at each charge, and include the weakly screened energy of charging a sheet in vacuum. Of the band gaps, only the screened hybrid's and G₀W₀'s have that energy too, so a level just beyond another method's edge (a negative depth) can be inside a free sheet's gap. The screened hybrid's depths can be a few tenths of an eV too large, as its gap is mostly wider than G₀W₀'s and lacks spin–orbit coupling. A substrate or a dielectric would narrow the gap, and make donors and acceptors shallower. A carrier spreads over the cell if its mean weight on the outer half of the atoms is over 60% of that on all. A charge that is only such a carrier isn't counted, and a method that doesn't hold a charge has no value for its levels. A defect that is positive at mid-gap acts as a donor, and one that is negative as an acceptor, while a neutral one may still be a deep trap. There two charges are given where a level lies within 0.1 eV, and a neutral defect's spread carrier counts as given up. The screening length is 2π times the in-plane polarisability. One-electron levels are Kohn–Sham eigenvalues above that method's valence band, aligned by the far atoms with no charge correction. They're among the ten bands on either side of the last filled one, less those that spread over the cell. Without spin or spin–orbit coupling each holds two electrons. HSE06's solid reservoirs have r²SCAN+rVV10's cells, which are scaled to its own minimum unless they hold layers, chains or molecules. In a limit that is rich in one of the host's elements, the monolayer sets the other's, and no further compound is considered. A method in which the monolayer is unstable against its elements has no such limits. Heights count from the bent sheet, and nearest atoms are in Å from the defect's middle, with z along the normal. Moments are Hirshfeld's. A small v is a vacancy.", "notes": ["In HSE06 and r²SCAN+rVV10 neutral Ti_ad is metastable, since the same atoms are lower as another defect, which is described at the end. No barrier between them was calculated, and no other neutral value is of that form.", "At the charge -2, HSE06 didn't hold a further electron at the defect.", "In the screened hybrid the charge +2 is stable over less than 0.15 eV, which is within the method's error.", "In the screened hybrid the charge -1 is stable over less than 0.15 eV, which is within the method's error."], "host_values": {"vacuum": "Energies count from the mean of the two faces' vacuum levels. In HSE06 that of the S face, at positive z, lies 0.74 eV above the Se face's.", "lattice_constants_Å": {"HSE06": [3.222], "r²SCAN+rVV10": [3.234], "rev-vdW-DF2": [3.238]}, "bonds_in_HSE06_Å": {"W–S": [2.41], "W–Se": [2.52]}, "band_gap_eV": {"HSE06": 2.24, "screened hybrid": 2.76, "r²SCAN+rVV10": 1.85, "rev-vdW-DF2": 1.74, "r²SCAN+rVV10 with spin–orbit coupling": 1.58, "G₀W₀ from r²SCAN, on HSE06's structure": 2.54}, "valence_band_from_the_vacuum_eV": {"HSE06": -5.82, "screened hybrid": -6.12, "r²SCAN+rVV10": -5.67, "rev-vdW-DF2": -5.64, "r²SCAN+rVV10 with spin–orbit coupling": -5.43}, "static_screening_length_in_r²SCAN+rVV10_Å": 41.2, "formation_energy_eV_per_formula_unit": {"HSE06": -2.31, "r²SCAN+rVV10": -2.05, "rev-vdW-DF2": -1.95}}, "formation_energy_when_neutral_eV": {"caution": "Some of these results are doubtful; see the notes after them.", "from hcp Ti": {"HSE06": 3.18, "r²SCAN+rVV10": 3.41, "rev-vdW-DF2": 3.71}, "notes_on_the_results": {"caution": ["At the charge 0 the same atoms were 1.1 eV lower as another defect, in HSE06, which isn't counted."]}}, "energy_released_as_the_free_neutral_atom_joins_the_sheet_eV": {"HSE06": 0.91, "r²SCAN+rVV10": 1.47, "rev-vdW-DF2": 1.7}, "charge_with_the_Fermi_level_at_mid_gap": {"HSE06": "+1", "screened hybrid": "+1 or 0", "r²SCAN+rVV10": "+1 or 0", "rev-vdW-DF2": "0"}, "charges_stable_within_the_gap": {"HSE06": [1, 0], "screened hybrid": [2, 1, 0, -1]}, "charge_transition_levels": [{"transition": "(+2/+1)", "from_the_vacuum_eV": {"HSE06": -5.91, "screened hybrid": -5.98, "r²SCAN+rVV10": -5.97, "rev-vdW-DF2": -6.02, "r²SCAN+rVV10 with spin–orbit coupling": -5.96}, "above_the_valence_band_eV": {"HSE06": -0.1, "screened hybrid": 0.14, "r²SCAN+rVV10": -0.3, "rev-vdW-DF2": -0.38, "r²SCAN+rVV10 with spin–orbit coupling": -0.53}, "below_the_conduction_band_eV": {"HSE06": 2.34, "screened hybrid": 2.62, "r²SCAN+rVV10": 2.16, "rev-vdW-DF2": 2.13, "r²SCAN+rVV10 with spin–orbit coupling": 2.11}}, {"transition": "(+1/0)", "caution": "Some of these results are doubtful; see the notes after them.", "from_the_vacuum_eV": {"HSE06": -4.49, "screened hybrid": -4.64, "r²SCAN+rVV10": -4.7, "rev-vdW-DF2": -4.92, "r²SCAN+rVV10 with spin–orbit coupling": -4.71}, "above_the_valence_band_eV": {"HSE06": 1.32, "screened hybrid": 1.48, "r²SCAN+rVV10": 0.96, "rev-vdW-DF2": 0.72, "r²SCAN+rVV10 with spin–orbit coupling": 0.72}, "below_the_conduction_band_eV": {"HSE06": 0.92, "screened hybrid": 1.29, "r²SCAN+rVV10": 0.89, "rev-vdW-DF2": 1.02, "r²SCAN+rVV10 with spin–orbit coupling": 0.86}, "notes_on_the_results": {"caution": ["At the charge 0 the same atoms were 1.1 eV lower as another defect, in HSE06, which isn't counted."]}}, {"transition": "(0/-1)", "caution": "Some of these results are doubtful; see the notes after them.", "from_the_vacuum_eV": {"HSE06": -3.27, "screened hybrid": -3.42, "r²SCAN+rVV10": -3.58, "rev-vdW-DF2": -3.88, "r²SCAN+rVV10 with spin–orbit coupling": -3.59}, "above_the_valence_band_eV": {"HSE06": 2.55, "screened hybrid": 2.7, "r²SCAN+rVV10": 2.08, "rev-vdW-DF2": 1.76, "r²SCAN+rVV10 with spin–orbit coupling": 1.83}, "below_the_conduction_band_eV": {"HSE06": -0.31, "screened hybrid": 0.06, "r²SCAN+rVV10": -0.23, "rev-vdW-DF2": -0.01, "r²SCAN+rVV10 with spin–orbit coupling": -0.25}, "notes_on_the_results": {"caution": ["At the charge 0 the same atoms were 1.1 eV lower as another defect, in HSE06, which isn't counted."]}}], "agreement_of_the_methods": "HSE06, r²SCAN+rVV10 and rev-vdW-DF2 agree on the sign of the formation energy from the elements, and span 0.53 eV, or 14% of the largest. HSE06, screened hybrid, r²SCAN+rVV10 and rev-vdW-DF2 disagree on its charge at mid-gap, though a level lies close to there. From the vacuum, the 4 functionals' (+2/+1) levels span 0.11 eV, or 5% of HSE06's gap. From the vacuum, the 4 functionals' (+1/0) levels span 0.43 eV, or 19% of HSE06's gap. From the vacuum, the 4 functionals' (0/-1) levels span 0.61 eV, or 27% of HSE06's gap.", "states": [{"charge": 2, "method": "HSE06", "net_spin_μB": 2, "structure": "One Ti lies 1.61 Å beyond the sheet's outer plane of atoms, in line with a site of W along the normal, with 3 Se at 2.53 Å and 1 W at 3.27 Å.", "largest_moments_μB": ["Ti 1.84"], "Bader_charges_e": ["Ti +1.36"], "one_electron_levels_in_the_gap_eV": {"HSE06": ["1.30: up, empty, 47% on Ti, 24% on Se, 24% on W, 6% on S", "1.45 (×2): up, empty, 55% on Ti, 23% on W, 18% on Se, 5% on S", "1.65: up, empty, 84% on Ti, 8% on W, 6% on Se", "1.72: down, empty, 37% on W, 28% on Ti, 25% on Se, 10% on S", "1.81 (×2): down, empty, 34% on W, 32% on Ti, 26% on Se, 8% on S", "2.01 (×2): down, empty, 42% on W, 24% on Ti, 23% on Se, 11% on S"], "r²SCAN+rVV10 with spin–orbit coupling": ["0.47: empty", "0.65: empty", "0.68: empty", "1.03 (×2): empty", "1.13 (×2): empty", "1.26: empty", "1.38: empty"]}, "charge_correction_eV": 3.54, "nearest_atoms": ["Ti 0.00 0.00 -3.26", "Se 0.00 1.94 -1.65", "Se 1.68 -0.97 -1.65", "Se -1.68 -0.97 -1.65", "W 0.00 0.00 0.01"]}, {"charge": 1, "method": "HSE06", "net_spin_μB": 3, "structure": "One Ti lies 1.82 Å beyond the sheet's outer plane of atoms, in line with a site of W along the normal, with 3 Se at 2.63 Å and 1 W at 3.52 Å.", "largest_moments_μB": ["Ti 2.54", "Se 0.07", "Se 0.07", "Se 0.07"], "Bader_charges_e": ["Ti +0.98"], "one_electron_levels_in_the_gap_eV": {"HSE06": ["0.51 (×3): up, filled, 77% on Ti, 11% on W, 9% on Se", "1.83: up, empty, 42% on Ti, 29% on W, 20% on Se, 8% on S", "2.16: down, empty, 68% on W, 15% on Se, 11% on S, 6% on Ti"], "r²SCAN+rVV10 with spin–orbit coupling": ["0.17: filled", "0.21: filled", "0.63: filled", "1.28: empty", "1.40: empty", "1.44: empty", "1.52 (×2): empty"]}, "charge_correction_eV": 0.96, "nearest_atoms": ["Ti 0.00 0.00 -3.44", "Se 0.00 1.89 -1.61", "Se 1.63 -0.94 -1.61", "Se -1.63 -0.94 -1.61", "W 0.00 0.00 0.08"]}, {"charge": 0, "method": "HSE06", "net_spin_μB": 4, "structure": "One Ti lies 1.94 Å beyond the sheet's outer plane of atoms, in line with a site of W along the normal, with 3 Se at 2.69 Å and 1 W at 3.63 Å.", "largest_moments_μB": ["Ti 2.92", "W 0.12", "Se 0.11", "Se 0.11", "Se 0.11", "W 0.06", "W 0.06"], "Bader_charges_e": ["Ti +0.64"], "one_electron_levels_in_the_gap_eV": {"HSE06": ["0.89: up, filled, 87% on Ti, 7% on Se, 5% on W", "1.06 (×2): up, filled, 75% on Ti, 12% on W, 11% on Se", "1.63: up, filled, 45% on Ti, 27% on W, 20% on Se, 7% on S"], "r²SCAN+rVV10 with spin–orbit coupling": ["0.84 (×2): filled", "0.99: filled", "1.13: filled"]}, "nearest_atoms": ["Ti 0.00 0.00 -3.57", "Se 0.00 1.87 -1.64", "Se 1.62 -0.94 -1.64", "Se -1.62 -0.94 -1.64", "W 0.00 0.00 0.06"], "next_states_found": [{"higher_by_eV": {"HSE06": 0.17}, "net_spin_μB": 4, "structure": "One Ti lies 2.14 Å beyond the sheet's outer plane of atoms, in a hollow, with 3 Se at 2.81 Å."}]}, {"charge": -1, "method": "HSE06", "net_spin_μB": 5, "structure": "One Ti lies 1.59 Å beyond the sheet's outer plane of atoms, in line with a site of W along the normal, with 3 Se at 2.48 Å and 1 W at 3.23 Å.", "largest_moments_μB": ["Ti 2.63", "W 0.55", "Se 0.18", "Se 0.18", "Se 0.18", "W 0.12", "W 0.12"], "Bader_charges_e": ["Ti +0.76"], "one_electron_levels_in_the_gap_eV": {"HSE06": ["0.83 (×2): up, filled, 68% on Ti, 16% on W, 11% on Se", "1.67: up, filled, 37% on Ti, 32% on W, 23% on Se, 8% on S", "1.72 (×2): up, filled, 34% on W, 33% on Ti, 25% on Se, 7% on S"], "r²SCAN+rVV10 with spin–orbit coupling": ["0.89: filled", "0.93: filled", "1.19: filled", "1.24: filled", "1.30: filled"]}, "charge_correction_eV": 0.77, "nearest_atoms": ["Ti 0.00 0.00 -3.26", "Se 1.70 -0.98 -1.75", "Se -1.70 -0.98 -1.75", "Se 0.00 1.96 -1.75", "W 0.00 0.00 -0.03"]}], "lowest_neutral_shapes_of_the_search": [{"method": "r²SCAN+rVV10, roughly, in the small cell", "above_the_lowest_eV": 0.0, "net_spin_μB": 4, "structure": "One Ti lies 1.88 Å beyond the sheet's outer plane of atoms, in line with a site of W along the normal, with 3 Se at 2.65 Å and 1 W at 3.55 Å."}, {"method": "r²SCAN+rVV10, roughly, in the small cell", "above_the_lowest_eV": 0.2, "net_spin_μB": 4, "structure": "One Ti lies 2.10 Å beyond the sheet's outer plane of atoms, in a hollow, with 3 Se at 2.77 and 2.79 (×2) Å."}, {"method": "r²SCAN+rVV10, roughly, in the small cell", "above_the_lowest_eV": 0.38, "net_spin_μB": 2, "structure": "One Ti lies 1.60 Å beyond the sheet's outer plane of atoms, in line with a site of W along the normal, with 3 Se at 2.48, 2.50 and 2.53 Å and 1 W at 3.24 Å."}, {"method": "r²SCAN+rVV10, roughly, in the small cell", "above_the_lowest_eV": 0.81, "net_spin_μB": 2, "structure": "One Ti lies 1.17 Å beyond the sheet's outer plane of atoms, in a hollow, with 3 Se at 2.35 Å and 3 W at 3.34 (×2) and 3.39 Å."}], "the_same_neutral_atoms_as_another_defect": {"lower_by_eV": {"HSE06": 1.07, "r²SCAN+rVV10": 1.31}, "method": "HSE06", "net_spin_μB": 2, "structure": "One Se lies 2.54 Å outwards and 0.27 Å sideways from a site of Se, with 1 Ti at 2.24 Å. From it, that site's other neighbours are 3 W at 4.49, 4.75 and 4.77 Å. One Ti lies 0.46 Å outwards and 0.55 Å sideways from a site of Se, with 5 Se at 2.24, 2.71 (×2), 3.20 and 3.23 Å and 4 W at 2.77 (×2), 3.14 and 3.81 Å."}, "run_times": ["r²SCAN+rVV10 single point in our DFT code (48 atoms): 16 s on 4 vCPUs (AMD EPYC).", "r²SCAN+rVV10 rough relaxations of the search, up to eight in turn, in our DFT code, 18 runs (49 atoms): 244 to 12,622 s each on 4 vCPUs (AMD EPYC, Intel Xeon).", "relaxations with a learned potential, and not DFT (49 atoms): 9 s on one shared H100.", "relaxations with the learned potential PET-MAD, and not DFT (49 atoms): 61 s on 16 vCPUs (Intel Xeon).", "r²SCAN+rVV10 single point in our DFT code, 6 runs (108 to 109 atoms): 33 to 264 s each on 16 vCPUs (AMD EPYC, Intel Xeon).", "r²SCAN+rVV10 relaxation in our DFT code, 17 runs (109 atoms): 114 to 832 s each on 16 vCPUs (AMD EPYC, AMD EPYC 9755, Intel Xeon).", "HSE06 single point in our DFT code (108 atoms): 14 s on one H200.", "HSE06 relaxation in our DFT code, 6 runs (109 atoms): 350 to 698 s each on 16 vCPUs (AMD EPYC, Intel Xeon).", "HSE06 relaxation in our DFT code, 5 runs (109 atoms): 20 to 69 s each on one H100.", "r²SCAN+rVV10 search for a lower electronic state in our DFT code, 5 runs (109 atoms): 158 to 751 s each on 16 vCPUs (AMD EPYC, Intel Xeon).", "HSE06 search for a lower electronic state in our DFT code (109 atoms): 2,552 s on 16 vCPUs (AMD EPYC 9755).", "HSE06 search for a lower electronic state in our DFT code, 4 runs (109 atoms): 44 to 62 s each on one H100.", "screened hybrid single point in our DFT code (108 atoms): 34 s on one H200.", "screened hybrid single point with a search for a lower electronic state in our DFT code, 4 runs (109 atoms): 98 to 151 s each on one H100.", "rev-vdW-DF2 single point in our DFT code (108 atoms): 26 s on 16 vCPUs (AMD EPYC).", "rev-vdW-DF2 relaxation with a search for a lower electronic state in our DFT code, 4 runs (109 atoms): 170 to 673 s each on 16 vCPUs (AMD EPYC, Intel Xeon).", "r²SCAN+rVV10 spin–orbit single point in our DFT code (108 atoms): 15 s on one H200.", "r²SCAN+rVV10 spin–orbit single point with a search for a lower electronic state in our DFT code, 4 runs (109 atoms): 30 to 54 s each on one H100."]}